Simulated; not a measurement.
{"formula": "CaAgAlF6", "space_group": "P-31c", "property": "Seebeck coefficient against doping and temperature", "of": {"carriers": "holes"}, "method": {"name": "Boltzmann equation at a constant relaxation time, on r²SCAN's bands with spin–orbit coupling", "program": "The DFT code and BoltzTraP2 26.3.1", "known_error": "In our only tests with gaps over 1 eV in r²SCAN, on three oxides and TiCoSb, whose gaps reach 2.2 eV, it fell short of all 14 measured coefficients, typically by a third. Our checks add no k-points between the lines that a note describes, so a value can occasionally be off by several times what they show, above all where many bands cross near an edge, as in a supercell."}, "notes": ["Each mass is that of one parabolic band with as many holes and the same conductivity or Seebeck coefficient.", "The values without an axis are for grains of all orientations side by side.", "While one sign of carrier conducts, the coefficient depends on how the relaxation time changes with energy, and not on its length. The second set of values has scattering in proportion to the density of states, which in doped crystals missed measurements by more, nearly always falling short, and sometimes had the wrong sign.", "Doping only moves the Fermi level in the static crystal's bands, which is crude at 10²¹ per cm³. Phonon drag and polarons are left out, and whether the crystal can be so doped or so heated isn't calculated.", "The remaining notes are on the crystal's structure and ground state.", "r²SCAN puts Cu's and Ag's filled d levels too high, so such a compound's gap is typically 1 to 2 eV too narrow, and can close."], "caution": "Some of these results are doubtful; see the notes after them.", "values": {"net_doping_per_cm3": [1e+18, 1e+19, 1e+20, 1e+21], "seebeck_coefficient_microvolt_per_K": {"300 K": [824, 626, 427, 228], "600 K": [863, 664, 466, 266], "900 K": [877, 679, 480, 280]}, "seebeck_coefficient_with_scattering_by_density_of_states_microvolt_per_K": {"300 K": [802, 604, 406, 208], "600 K": [852, 653, 455, 256], "900 K": [870, 672, 473, 273]}, "seebeck_coefficient_by_axis_microvolt_per_K": {"a": {"300 K": [822, 624, 425, 225], "600 K": [862, 663, 464, 265], "900 K": [876, 678, 479, 279]}, "c": {"300 K": [null, null, null, null], "600 K": [null, null, null, null], "900 K": [null, null, null, null]}}, "conductivity_over_relaxation_time_1e18_per_ohm_m_s": {"300 K": [0.0026, 0.026, 0.26, 2.5], "600 K": [null, null, null, null], "900 K": [null, null, null, null]}, "conductivity_over_relaxation_time_by_axis_1e18_per_ohm_m_s": {"a": {"300 K": [0.0023, 0.023, 0.23, 2.2], "600 K": [0.0013, 0.013, 0.13, 1.2], "900 K": [0.00089, 0.0089, 0.088, 0.85]}, "c": {"300 K": [null, null, null, null], "600 K": [null, null, null, null], "900 K": [null, null, null, null]}}, "fermi_level_below_the_valence_band_top_eV": {"300 K": [-0.2, -0.14, -0.08, -0.02], "600 K": [-0.45, -0.33, -0.21, -0.09], "900 K": [-0.71, -0.53, -0.35, -0.17]}, "conductivity_mass_in_electron_masses": {"300 K": [11, 11, 11, 11], "600 K": [null, null, null, null], "900 K": [null, null, null, null]}, "seebeck_mass_in_electron_masses": {"300 K": [13, 13, 13, 12], "600 K": [8.7, 8.7, 8.7, 8.3], "900 K": [6.5, 6.5, 6.5, 6.2]}, "highest_power_factor_over_relaxation_time_1e10_W_per_m_K2_s": {"300 K": 13, "600 K": null, "900 K": null}, "doping_at_that_power_factor_per_cm3": {"300 K": 1e+21, "600 K": null, "900 K": null}, "seebeck_coefficient_at_that_power_factor_microvolt_per_K": {"300 K": 228, "600 K": null, "900 K": null}, "gap_of_these_bands_eV": 3.46}, "structure": {"cell": {"a": 5.589, "c": 9.226}, "sites": [["Ag", "2b", 0, 0, 0], ["Ca", "2c", "1/3", "2/3", 0.25], ["Al", "2d", "2/3", "1/3", 0.25], ["F", "12i", 0.0593, 0.4028, 0.6401]], "relaxed_in": "r²SCAN", "starting_structure": "a calculated one from the Alexandria database"}, "ground_state": {"method": "r²SCAN", "program": "dft", "energy_above_hull_meV_per_atom": 61, "magnetic_order": "none"}, "notes_on_the_results": {"notes": ["The holes are so heavy that they may hop rather than move in bands, which the calculation assumes.", "The bands have a gap of 3.46 eV, against a gap of 3.55 eV without spin–orbit coupling.", "Within 0.3 eV of their top, the valence bands have maxima at a point near k = (0.33, 0.33, 0.35) (2 valleys), at Γ (one valley), at a point near k = (0.33, 0.33, 0.35) (2 valleys, 0.04 eV lower), at Γ (one valley, 0.04 eV lower) and further off at other points. Here k is in the reciprocal axes of the conventional cell. Valleys with a barrier of under 15 meV between them count as one. Where two bands cross, the interpolation can make the crossing look like a valley.", "The sums count the calculated bands' states within 1.2 eV of the band edges, with BoltzTraP2's limit on the Fermi function's argument (fd._FD_XMAX) set to 60. For the second set, our script finds the mean squared velocity at each energy in bins of 0.005 meV, on up to eight randomly shifted k-meshes.", "BoltzTraP2 interpolated the bands from 150 k-points that symmetry leaves distinct, and misses further points near the edges by about 2 meV. The crystal's lattice planes lie up to 9.2 Å apart, so each k-point near a band edge was put on a line of 16 across the zone, at right angles to those planes. As a check, the sums were repeated with lines of half as many, and with a Fourier series that is smoother from one line to the next, each time with other random shifts. That changes the given tables of Seebeck coefficients and conductivities by 5% or less, with a coefficient's size taken as at least 86 μV/K and at most 500. Any that it changes by over 5%, or doesn't give, is null, as is an axis's coefficient wherever its conductivity is. So is any mass or power factor that rests on one, or itself changes by over 10%, or whose best doping isn't settled.", "The highest power factor is sought among the dopings of 10¹⁷ to 10²¹ per cm³ that give the coefficient the carriers' own sign, and leave the Fermi level within 0.5 eV of the gap. At 300 K it is still rising at one of those limits."]}, "run_times": {"this_property": ["r²SCAN+SOC single point with band energies, 2 runs (18 atoms, 48 k-points): 23 s (bands at 28 k-points) and 28 s (bands at 52 k-points) on 16 vCPUs (Intel Xeon).", "r²SCAN+SOC single point with band energies (18 atoms, 48 k-points, bands at 112 k-points): 2.1 min on 16 vCPUs (Intel Xeon).", "BoltzTraP2, band interpolation and Boltzmann transport, 3 runs (18 atoms, 12 bands): from 20 s to 26 s (both of those: 150 irreducible k-points) on 4 vCPUs (Intel Xeon), summing to 70 s.", "BoltzTraP2, band interpolation and search for valleys (18 atoms, 12 bands, 44 irreducible k-points): 3 s on 4 vCPUs (AMD EPYC).", "Together these used 53 vCPU-minutes."]}}